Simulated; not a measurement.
{"formula": "Mg3CdS4", "space_group": "P-43m", "property": "Bader charges", "method": {"name": "r²SCAN, with Bader's analysis of the density", "program": "our DFT code", "known_error": "In our tests on over 100 crystals, our DFT code's and VASP's mean charges of an element differed by 0.01 e in the median, and by about 0.3 e at most, in perchlorates, where our DFT code's match a calculation with all the electrons."}, "notes": ["A Bader charge is not an oxidation state: in a salt it's usually smaller, and in an alloy it also counts how the atoms share the space.", "Our own script averages the atoms' charges, and gives any maximum of the density on a bond between two like atoms of a non-metal or metalloid to those atoms.", "The remaining notes are on the crystal's structure and ground state.", "The gap in r²SCAN is typically 20 to 30% too narrow, by our tests."], "structure": {"cell": {"a": 5.714}, "sites": [["Mg", "3c", 0, 0.5, 0.5], ["Cd", "1a", 0, 0, 0], ["S", "4e", 0.2567, 0.2567, 0.2567]], "relaxed_in": "r²SCAN", "starting_structure": "a calculated one, made by putting other elements into a structure from the Materials Project or the Crystallography Open Database and relaxing it with the learned potential PET-OMat"}, "values": {"mean_charges_e": {"Mg": 1.68, "Cd": 0.93, "S": -1.49}, "mean_basin_volumes_Å3": {"Mg": 6.4, "Cd": 20.5, "S": 36.7}}, "ground_state": {"method": "r²SCAN", "program": "our DFT code", "energy_above_hull_meV_per_atom": 24, "magnetic_order": "none"}, "run_times": {"this_property": ["Our DFT code, r²SCAN single point with Bader charges (8 atoms, 256 k-points): 8 s on 4 vCPUs (AMD EPYC)."]}}